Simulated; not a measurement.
{"formula": "RhVO4", "space_group": "Pnc2", "property": "effective masses", "method": {"name": "r²SCAN without spin–orbit coupling or phonons, as the bare bands' conductivity masses, averaged over each edge's carriers at 300 K", "program": "The DFT code and BoltzTraP2 26.3.1", "known_error": "We have no test on the edges of a gap that may lie between d levels, whose masses depend strongly on the functional."}, "notes": ["A carrier's mass is the harmonic mean over directions.", "The distance to the next band is the least at one k-point, among the states within 0.1 eV of the edge.", "Coordinates of k are in the reciprocal axes of the conventional cell."], "caution": "Some of these results are doubtful; see the notes after them.", "structure": {"cell": {"a": 4.894, "b": 4.381, "c": 5.618}, "sites": [["Rh", "2a", 0, 0, 0], ["V", "2b", 0.5, 0, 0.3339], ["O", "4c", 0.1913, 0.2243, 0.2587], ["O", "4c", 0.3425, 0.7425, 0.5223]], "relaxed_in": "r²SCAN", "starting_structure": "a calculated one from the Alexandria database"}, "values": {"electron_mass_mₑ": 1.9, "electron_masses_by_direction_mₑ": {"along a": 1.6, "along b": 1.8, "along c": 2.4}, "electron_density_of_states_mass_mₑ": 2.8, "effective_density_of_conduction_states_at_300_K_per_cm3": 1.2e+20, "conduction_bottom_at": "near k = (0.12, 0.5, 0.5)", "distance_to_the_next_conduction_band_eV": 0.0, "hole_mass_mₑ": 1.2, "hole_masses_by_direction_mₑ": {"along a": 0.67, "along b": 1.8, "along c": 2.0}, "hole_density_of_states_mass_mₑ": 1.3, "effective_density_of_valence_states_at_300_K_per_cm3": 3.6e+19, "valence_top_at": "zone-boundary point k = (0.5, 0, 0)", "distance_to_the_next_valence_band_eV": 0.9}, "ground_state": {"method": "r²SCAN", "program": "dft", "energy_above_hull_meV_per_atom": 12, "magnetic_order": "none"}, "notes_on_the_results": {"notes": ["The gap of these bands, 0.24 eV, is well under HSE06's with spin–orbit coupling, 1.30, but HSE06 can overstate the gaps of such compounds, so either may be the nearer.", "The remaining notes are on the crystal's structure and ground state.", "The crystal lies 12 meV per atom above another structure of this formula, one from our own calculations in space group Cmcm.", "In r²SCAN, a gap as narrow as this crystal's is often half the real one, or less."]}, "run_times": {"this_property": ["r²SCAN single point with band energies, 3 runs (12 atoms, 200 k-points): from 11 s (bands at 1 k-point) to 17 s (bands at 60 k-points) on 4 vCPUs (AMD EPYC), summing to 45 s.", "r²SCAN single point with band energies, 4 runs (12 atoms, 200 k-points): from 10 s (bands at 246 k-points) to 14 s (bands at 320 k-points) on 16 vCPUs (AMD EPYC), summing to 52 s.", "BoltzTraP2, band interpolation and Boltzmann transport (12 atoms, 6 bands, 634 irreducible k-points): 35 s on 4 vCPUs (AMD EPYC).", "Together these used 19 vCPU-minutes."]}}